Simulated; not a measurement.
{"formula": "Ni2RhSn4", "space_group": "R-3m", "property": "orbital make-up of the electronic states", "method": {"name": "r²SCAN, with Löwdin's projections of the states", "program": "our DFT code", "known_error": "In our tests on 61 crystals, our DFT code and VASP agreed within 0.05 eV on a centre and 1 point on a share nine times in ten, but another choice of orbitals often changes a share by 10 to 60% of itself, and typically moves a centre by 0.1 eV, or by 0.3 for an early metal's d and 0.7 for a metal's p."}, "notes": ["Our DFT code projects the states on free atoms' orbitals, made orthogonal by Löwdin's method, and our own script averages over energy, so counts and shares are approximate.", "A shell's centre is the mean energy of the middle 80% of its filled states, over all its element's atoms, and its marks are the means around their 10% and 90% points. Its count includes its share of the bonds, so a formally empty shell has one too.", "Energies are from the Fermi level, and states are counted down to −12 eV, or −17 for Sn 5s and Sn 5p. A shell may have gaps between its marks, so its centre is a mean and needn't be a level. Weight in a distant band can pull a mark far out, and the centre too.", "Densities of states are of both spins, and are converged to about 5%, except beside narrow peaks and in dips. Those at the Fermi level are averaged over about 0.1 eV, so beside a steep edge they take in its tail.", "The rest of the states lies in shells that aren't named, such as most elements' outer s, or in no orbital, as between the atoms. Most metals' empty p shells aren't projected on, so their neighbours' counts and shares take in part of that weight.", "These states are calculated without spin–orbit coupling, which would split Sn 5p."], "values": {"filled_shells": {"Ni 3d": {"electrons_per_atom": 8.9, "centre_eV": -2.01, "lower_mark_eV": -3.3, "upper_mark_eV": -1.0}, "Rh 4d": {"electrons_per_atom": 8.5, "centre_eV": -2.39, "lower_mark_eV": -4.3, "upper_mark_eV": -0.9}, "Sn 5s": {"electrons_per_atom": 1.5, "centre_eV": -7.5, "lower_mark_eV": -10.2, "upper_mark_eV": -2.7}, "Sn 5p": {"electrons_per_atom": 2.6, "centre_eV": -3.53, "lower_mark_eV": -7.9, "upper_mark_eV": -0.8}}, "states_at_the_fermi_level_per_eV_per_atom": 0.37, "mean_states_per_eV_per_atom_in_ranges_from_the_fermi_level": {"−1.5 to 0 eV": 0.89, "−0.3 to 0 eV": 0.39, "0 to 0.3 eV": 0.34, "0 to 1.5 eV": 0.36}, "shares_at_the_fermi_level_percent": {"Sn 5p": 40, "Ni 3d": 30, "Rh 4d": 18, "Sn 5s": 8, "the rest": 6}, "states_at_the_fermi_level_per_eV_per_atom_of_its_element": {"Ni 3d": 0.38, "Rh 4d": 0.45, "Sn 5s": 0.049, "Sn 5p": 0.25}}, "structure": {"cell": {"a": 4.095, "c": 27.221}, "sites": [["Ni", "6c", 0, 0, 0.0976], ["Rh", "3a", 0, 0, 0], ["Sn", "6c", 0, 0, 0.2001], ["Sn", "6c", 0, 0, 0.3814]], "relaxed_in": "r²SCAN", "starting_structure": "a calculated one from the Alexandria database"}, "ground_state": {"method": "r²SCAN", "program": "our DFT code", "energy_above_hull_meV_per_atom": 52, "magnetic_order": "none"}, "notes_on_the_results": {"notes": ["Within 1.5 eV of the Fermi level the density of states, per eV and atom and averaged over about 0.1 eV, is highest (1.74) at −1.45 eV. Within 1.5 eV of the Fermi level it is lowest (0.31) at +0.50 eV."]}, "run_times": {"this_property": ["Our DFT code, r²SCAN single point with density of states (7 atoms, 10×10×10 k-mesh, 19×19×19 k-mesh for the density of states): 31 s on 16 vCPUs (AMD EPYC)."]}}